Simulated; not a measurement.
{"formula": "CeThO4", "space_group": "P4/mmm", "property": "relaxed structure and formation energy", "method": {"name": "r²SCAN", "program": "our DFT code", "known_error": "On oxides and halides in our tests, it missed measured formation enthalpies by 0.07 eV per atom and volumes by 1% on average."}, "notes": ["A learned potential took the relaxation's first steps, and DFT finished it. No distortion of lower symmetry was looked for, except any that an order of spins or orbitals brings, so the crystal may be unstable against one.", "The values with spin–orbit coupling rest on a further run, with no atom moved. All the others leave it out. In our tests on ThN and ThTe, the coupling raised the formation energy by 0.01 eV per atom in our DFT code, but by 0.06 and 0.03 in VASP.", "The hull is built from a list of measured and predicted phases of these elements, in the same method. Most of those were relaxed by a learned potential and then loosely by DFT, which in a few left the potential's cell as it was.", "In our tests the cohesive energies of Th to Cm missed by up to 1 eV per atom.", "The formation energy is relative to fcc Ce, fcc Th and O₂ molecules.", "The relaxed crystal is itself among the listed phases, one from the Materials Project.", "Thorium has no stable isotope, so this crystal is radioactive.", "The gap in r²SCAN is typically 20 to 30% too narrow, by our tests.", "With spin–orbit coupling a gap in r²SCAN is usually too narrow, so it needn't be nearer the real one than the gap without."], "values": {"formation_energy_eV_per_atom": -3.947, "energy_above_hull_meV_per_atom": 9, "cohesive_energy_eV_per_atom": 7.49, "band_gap_eV": 1.94, "gap_is_direct": false, "least_direct_gap_eV": 2.03, "density_g_per_cm3": 8.6, "volume_Å3_per_atom": 14.04, "magnetic_order": "none", "formation_energy_with_spin_orbit_eV_per_atom": -3.95, "band_gap_with_spin_orbit_eV": 1.81, "least_direct_gap_with_spin_orbit_eV": 1.92, "dimensions_of_bonding": 3, "is_polar": false, "nearest_neighbours_Å": {"Ce–O": 2.38, "Th–O": 2.41}, "neighbours": {"Ce": "8 O at 2.38 Å [CeO₈ cube]", "Th": "8 O at 2.41 Å [ThO₈ cube]", "O": "2 Ce at 2.38 Å and 2 Th at 2.41 Å"}, "shortest_distances_of_other_pairs_Å": {"Ce–Th": 3.91, "Ce–Ce": 3.91, "Th–Th": 3.91}, "lowest_mixture_of_other_formulas": [{"formula": "CeO2", "space_group": "Fm-3m", "share_of_atoms": 0.5, "formation_energy_eV_per_atom": -3.718, "structure_is_from": "the Materials Project"}, {"formula": "ThO2", "space_group": "Fm-3m", "share_of_atoms": 0.5, "formation_energy_eV_per_atom": -4.194, "structure_is_from": "the Materials Project"}], "energy_above_that_mixture_meV_per_atom": 9}, "structure": {"cell": {"a": 3.906, "c": 5.522}, "sites": [["Ce", "1a", 0, 0, 0], ["Th", "1d", 0.5, 0.5, 0.5], ["O", "4i", 0, 0.5, 0.2456]], "relaxed_in": "r²SCAN", "before_relaxation": {"source": "a calculated one from the Materials Project", "space_group": "P4/mmm", "cell": {"a": 3.905, "c": 5.52}, "sites": [["Ce", "1a", 0, 0, 0], ["Th", "1d", 0.5, 0.5, 0.5], ["O", "4i", 0, 0.5, 0.2456]]}}, "notes_on_the_results": {"notes": ["Through its 8 O, Ce shares edges with 4 Ce and 8 Th. Through its 8 O, Th shares edges with 8 Ce and 4 Th.", "Another structure of this formula, one built by analogy with a form of CePaO₄, in space group I4_1/amd, lies 1 meV per atom below the crystal, which counts as a tie, and has nearly the same volume.", "No moments survive from a start with parallel spins.", "The band gap is indirect, from X to A. The least direct gap lies at X."]}, "run_times": {"relaxation_and_ground_state": ["Our DFT code, r²SCAN single point, 3 runs (6 atoms): from 6 s (64 k-points) to 11 s (96 k-points, spin-polarised) on 4 vCPUs (Intel Xeon), summing to 26 s.", "Our DFT code, r²SCAN relaxation (6 atoms, 96 k-points, 6 steps): 15 s on 4 vCPUs (Intel Xeon 6975P-C).", "Our DFT code, r²SCAN single point with band energies, 3 runs (6 atoms, 96 k-points): from 4 s (bands at 89 k-points) to 8 s (bands at 13 k-points) on 4 vCPUs, summing to 16 s.", "Our DFT code, r²SCAN+SOC single point with band energies, 2 runs (6 atoms, 64 k-points): 32 s (bands at 12 k-points) and 82 s (with a search for the band edges over many further k-points) on 4 vCPUs (Intel Xeon).", "Together these used 11 vCPU-minutes."]}}